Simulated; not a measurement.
{"formula": "CdAl4Sb4S", "space_group": "R3m", "property": "second-order optical susceptibility", "method": {"name": "r²SCAN perturbation theory to third order, for the electrons at low frequency with the ions held, on the structure from r²SCAN+rVV10", "program": "The DFT code, with our own scripts for the figures over directions", "known_error": "In our tests on CdTe, ZnGeP₂, GaAs and ZnO, whose gaps in r²SCAN are under 1.5 eV, the largest entries were 1.2, 1.2, 1.35 and 3.2 times those measured with infrared light (ZnO's by Zu et al., arXiv:2304.14532), and a smaller entry was far rougher."}, "notes": ["The response has local fields but no excitons, and keeps r²SCAN's own gap, which is about 1.0 eV on its k-mesh, though a mesh can miss the band edges.", "d is half of χ⁽²⁾, in Voigt's notation with x along a and z along c. Symmetry, and Kleinman's at low frequency, gives the entries that aren't listed, and all change sign in the inverted crystal.", "A powder's d is Kurtz and Perry's root mean square over orientations, which ignores phase matching. The largest d is a size, without its sign.", "The values leave out spin–orbit coupling.", "The remaining notes are on the crystal's structure and ground state.", "Without spin–orbit coupling, a narrow gap in r²SCAN+rVV10 of a compound of Sb, Te, Hg or Tl can be too wide as well as too narrow.", "With spin–orbit coupling a gap in r²SCAN+rVV10 is usually too narrow, so it needn't be nearer the real one than the gap without."], "structure": {"cell": {"a": 4.325, "c": 52.529}, "sites": [["Cd", "3a", 0, 0, 0], ["Al", "3a", 0, 0, 0.1961], ["Al", "3a", 0, 0, 0.3936], ["Al", "3a", 0, 0, 0.5973], ["Al", "3a", 0, 0, 0.7948], ["Sb", "3a", 0, 0, 0.1452], ["Sb", "3a", 0, 0, 0.5465], ["Sb", "3a", 0, 0, 0.744], ["Sb", "3a", 0, 0, 0.9475], ["S", "3a", 0, 0, 0.3504]], "relaxed_in": "r²SCAN+rVV10", "starting_structure": "a calculated one, made by putting other elements into a structure from the Materials Project or the Crystallography Open Database and relaxing it with the learned potential PET-OMat"}, "values": {"powder_d_pm_per_V": 44.2, "largest_d_with_pump_and_harmonic_polarised_alike_pm_per_V": 64.8, "light_polarised_for_that_d": "along c", "d_pm_per_V": {"d33": -64.8, "d22": 40.5, "d31": 30.6}, "refractive_indices_for_light_polarised": {"across c": 3.034, "along c": 3.025}, "miller_ratio_pm_per_V": 0.08}, "ground_state": {"method": "r²SCAN+rVV10", "program": "dft", "energy_above_hull_meV_per_atom": 16, "magnetic_order": "none"}, "notes_on_the_results": {"notes": ["Miller's ratio is the powder's d over the cube of the mean linear susceptibility. The run bounds its own numerical error at 0.01 pm/V in an entry of d."]}, "run_times": {"this_property": ["r²SCAN DFPT Raman tensors and χ⁽²⁾ with their ground state (10 atoms, 49 k-points, 392-point k-mesh for the density and further k-points of its own for the field's response): 13 min on 16 vCPUs (AMD EPYC)."]}}